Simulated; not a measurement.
{"formula": "YOI", "space_group": "P4/nmm", "property": "refractive index and optical absorption", "method": {"name": "r²SCAN with spin–orbit coupling, by independent particles, with the shift that would give HSE06's gap without the coupling, and without excitons, local fields or phonons", "program": "dft", "known_error": "In our tests it missed 15 measured gaps of compounds of Tl, Pb or Bi by 0.4 eV on average, mostly too low, and eight refractive indices were 4% too high."}, "notes": ["Each transition is smeared by 0.1 eV, which limits how well an onset is placed.", "Local fields would lower the index and the absorption most for light polarised perpendicular to its layers. In our tests on four layered semiconductors, that index less the one within the layers was 0.2 to 0.6 too high, so a large birefringence may be half the real one, and a small one many times too small or of the wrong sign.", "The remaining notes are on the crystal's structure and ground state.", "The gap in r²SCAN+rVV10 is typically 20 to 30% too narrow, by our tests.", "With spin–orbit coupling a gap in r²SCAN+rVV10 is usually too narrow, so it needn't be nearer the real one than the gap without."], "caution": "The crystal's structure or ground state is in some doubt; see the notes after the results.", "structure": {"origin_choice": 2, "cell": {"a": 3.922, "c": 9.196}, "sites": [["Y", "2c", 0.25, 0.25, 0.118], ["O", "2a", 0.75, 0.25, 0], ["I", "2c", 0.25, 0.25, 0.6762]], "relaxed_in": "r²SCAN+rVV10", "starting_structure": "a calculated one from the Materials Project"}, "values": {"refractive_index_at_long_wavelengths": 2.12, "electronic_permittivity": 4.5, "refractive_index_at_589_nm": 2.19, "refractive_index_at_589_nm_by_polarisation": {"across c": 2.23, "along c": 2.09}, "birefringence_at_long_wavelengths": 0.121, "birefringence_at_589_nm": 0.137, "abbe_number": 25, "onset_of_direct_absorption_at_1_per_μm_eV": 4.85, "onset_above_band_gap_eV": 0.66, "onset_of_direct_absorption_at_10_per_μm_eV": 5.16, "direct_absorption_at_589_nm_per_μm": 0, "efficiency_of_an_ideal_solar_cell_0.5_μm_thick_by_direct_absorption_percent": 0.0}, "ground_state": {"method": "r²SCAN+rVV10", "program": "dft", "energy_above_hull_meV_per_atom": 0, "magnetic_order": "none"}, "notes_on_the_results": {"notes": ["Every transition is moved up by 0.50 eV, which without the coupling would make the least direct gap 4.72 eV, as in HSE06. The coupling narrows r²SCAN's least direct gap by 0.32 eV, to 3.90 eV, which the shift makes 4.40 eV. It narrows r²SCAN's band gap by 0.25 eV, and the same change turns the 4.43 eV in HSE06 into 4.19 eV.", "Direct absorption that is under 1 per μm, but can still matter in a thick piece, begins at the least direct gap of 4.40 eV.", "Some polarisation reaches 1 per μm at 4.83 eV, and at 5.09 eV all of them do, a spread of 0.26 eV. By axis, it is first reached at 4.83 eV across c and 5.09 eV along c.", "Up to 11 eV, the mean ε₂, smoothed by 0.1 eV, has peaks of 8.4 at 7.0 eV and 8.3 at 7.7 eV.", "Without the coupling, by the same functional and shift, absorption would reach 1 per μm at 5.13 eV, which is 0.70 eV above its band gap of 4.43 eV; the index at 589 nm would be 2.18; the Abbe number would be 26.0; a film's efficiency would be 0.0%.", "The onsets share the error of HSE06's gap. In our tests on crystals other than halides to which it gave 4 to 6 eV, HSE06 missed 14 measured band gaps by 0.4 eV on average, nearly always too narrow, and 28 edges of absorption by as much, either way.", "The remaining notes are on the crystal's structure and ground state.", "Learned potentials relaxed some other structures of this formula and put them higher, and DFT didn't calculate them, so one may still be lower."]}, "run_times": {"this_property": ["r²SCAN single point, 2 runs (6 atoms): 5 s (64 k-points) and 8 s (256 k-points) on 4 vCPUs (AMD EPYC).", "r²SCAN single point with band energies, 4 runs (6 atoms, 64 k-points): from 3 s (bands at 10 k-points) to 9 s (bands at 63 k-points) on 4 vCPUs (AMD EPYC), summing to 25 s.", "HSE06 single point with band energies (6 atoms, 36 k-points, bands at 4 k-points): 7 s on 16 vCPUs (AMD EPYC).", "r²SCAN+SOC single point with band energies (6 atoms, 64 k-points, with a search for the band edges over many further k-points): 12 s on 16 vCPUs (Intel Xeon).", "r²SCAN+SOC single point with independent-particle optics (6 atoms, 128 k-points, 16,000-point k-mesh for the optics, 142 bands): 5.4 min on 16 vCPUs (AMD EPYC).", "r²SCAN single point with independent-particle optics (6 atoms, 128 k-points, 16,000-point k-mesh for the optics, 71 bands): 43 s on 16 vCPUs (AMD EPYC).", "r²SCAN single point with independent-particle optics (6 atoms, 147 k-points, 71 bands, k·p interpolation between the k-points): 30 s on 4 vCPUs (AMD EPYC).", "Together these used 1.8 vCPU-hours."]}}